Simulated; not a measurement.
{"formula": "CdTi4ON2", "space_group": "P-6m2", "property": "relaxed structure and formation energy", "method": {"name": "r²SCAN", "program": "dft", "known_error": "On compounds other than oxides and halides in our tests, it missed measured formation enthalpies by 0.06 eV per atom and volumes by 1.6% on average. Its competing phases and elements may have used any of our builds. Put on one zero, their energies agreed within 0.13 meV per atom in nine of ten, but about one magnetic run in fifty ended in another state."}, "notes": ["A learned potential took the relaxation's first steps, and DFT finished it. No distortion of lower symmetry was looked for, except any that an order of spins or orbitals brings, so the crystal may be unstable against one.", "The hull is built from a list of measured and predicted phases of these elements, in the same method. Most of those were relaxed by a learned potential and then loosely by DFT, which in a few left the potential's cell as it was.", "In our tests the cohesive energies of 22 transition metals missed by 0.4 eV per atom on average, and a compound carries its elements' errors in proportion.", "The states at the Fermi level are averaged over about 0.1 eV.", "A label such as Ti1 counts that element's sites, in the structure's order.", "Our list of phases has no other structure of this formula, so none was compared."], "structure": {"cell": {"a": 3.011, "c": 12.137}, "sites": [["Cd", "1a", 0, 0, 0], ["Ti", "2g", 0, 0, 0.3854], ["Ti", "2h", "1/3", "2/3", 0.2019], ["O", "1d", "1/3", "2/3", 0.5], ["N", "2i", "2/3", "1/3", 0.2913]], "relaxed_in": "r²SCAN", "before_relaxation": {"source": "a calculated one from the Open Quantum Materials Database", "space_group": "P-6m2", "cell": {"a": 3.019, "c": 12.148}, "sites": [["Cd", "1a", 0, 0, 0], ["Ti", "2g", 0, 0, 0.3855], ["Ti", "2h", "1/3", "2/3", 0.2015], ["O", "1d", "1/3", "2/3", 0.5], ["N", "2i", "2/3", "1/3", 0.2907]]}}, "values": {"formation_energy_eV_per_atom": -1.722, "energy_above_hull_meV_per_atom": 32, "cohesive_energy_eV_per_atom": 5.75, "band_gap_eV": 0.0, "states_at_fermi_level_per_eV_per_atom": 0.47, "unenhanced_sommerfeld_coefficient_mJ_per_K2_per_mol_of_atoms": 1.12, "density_g_per_cm3": 6.06, "volume_Å3_per_atom": 11.91, "magnetic_order": "none", "dimensions_of_bonding": 3, "is_polar": false, "nearest_neighbours_Å": {"Ti–N": 2.05, "Ti–O": 2.23, "Cd–Ti": 3.0}, "neighbours": {"Cd": "6 Ti at 3.00 Å and 6 Cd at 3.01 Å [anticuboctahedron]", "Ti1": "3 N at 2.08 Å, 3 O at 2.23 Å and 10 Ti (1 at 2.78, 3 at 2.83 and 6 at 3.01 Å) [TiN₃O₃ octahedron, angles 85 to 93°]", "Ti2": "3 N at 2.05 Å, 9 Ti (3 at 2.83 and 6 at 3.01 Å) and 3 Cd at 3.00 Å", "O": "6 Ti at 2.23 Å", "N": "6 Ti (3 at 2.05 and 3 at 2.08 Å)"}, "lowest_mixture_of_other_formulas": [{"formula": "Ti2CdN", "space_group": "P6_3/mmc", "share_of_atoms": 0.375, "formation_energy_eV_per_atom": -1.109, "structure_is_from": "OQMD"}, {"formula": "Ti6N5", "space_group": "C2/m", "share_of_atoms": 0.344, "formation_energy_eV_per_atom": -1.854, "structure_is_from": "Alexandria"}, {"formula": "TiO", "space_group": "P-62m", "share_of_atoms": 0.25, "formation_energy_eV_per_atom": -2.804, "structure_is_from": "the Materials Project"}, {"formula": "Cd", "share_of_atoms": 0.031}], "energy_above_that_mixture_meV_per_atom": 32}, "notes_on_the_results": {"notes": ["Through its 3 O and 3 N, Ti1 shares a face with 1 Ti, edges with 9 Ti, and corners with 9 Ti (Ti–O/N–Ti 134 to 179°). Through its 3 N, Ti2 shares edges with 3 Ti, and corners with 9 Ti (Ti–N–Ti 95 to 179°). That count leaves out Cd.", "The formation energy is relative to hcp Cd, ω-Ti (lower in r²SCAN than its usual form), O₂ molecules and N₂ molecules.", "No lower state came from starting with parallel spins."]}, "run_times": {"relaxation_and_ground_state": ["The learned potential PET-MAD, first guess at the structure, which DFT may not use (8 atoms): 19 s on 4 vCPUs (Intel Xeon).", "r²SCAN single point, 5 runs (8 atoms): from 4 s (432 k-points, light settings) to 8 s (128 k-points, spin-polarised) on 4 vCPUs (AMD EPYC), summing to 29 s.", "r²SCAN relaxation (8 atoms, 432 k-points, 5 steps): 6 s on 4 vCPUs (AMD EPYC).", "r²SCAN relaxation (8 atoms, 1,024 k-points, 4 steps): 5 s on 16 vCPUs (AMD EPYC).", "r²SCAN single point with band energies (8 atoms, 676 k-points, bands at 216 k-points): 9 s on 4 vCPUs (AMD EPYC).", "Together these used 5.5 vCPU-minutes."]}}